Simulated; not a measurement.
{"formula": "Mg2Ag3Ga2", "space_group": "Immm", "property": "relaxed structure and formation energy", "method": {"name": "r²SCAN", "program": "dft", "known_error": "On alloys and other crystals with few anions or none in our tests, it missed measured formation enthalpies by 0.05 eV per atom and volumes by 1.5% on average. Its competing phases and elements may have used any of our builds. Put on one zero, their energies agreed within 0.13 meV per atom in nine of ten, but about one magnetic run in fifty ended in another state."}, "notes": ["A learned potential took the relaxation's first steps, and DFT finished it. No distortion of lower symmetry was looked for, except any that an order of spins or orbitals brings, so the crystal may be unstable against one.", "The hull is built from a list of measured and predicted phases of these elements, in the same method. Most of those were relaxed by a learned potential and then loosely by DFT, which in a few left the potential's cell as it was.", "In our tests the cohesive energies of 22 transition metals missed by 0.4 eV per atom on average, and a compound carries its elements' errors in proportion.", "The states at the Fermi level are averaged over about 0.1 eV.", "A label such as Ag1 counts that element's sites, in the structure's order.", "The formation energy is relative to hcp Mg, fcc Ag and α-Ga.", "Our list of phases has no other structure of this formula, so none was compared."], "values": {"formation_energy_eV_per_atom": -0.086, "energy_above_hull_meV_per_atom": 54, "cohesive_energy_eV_per_atom": 2.62, "band_gap_eV": 0.0, "states_at_fermi_level_per_eV_per_atom": 0.29, "unenhanced_sommerfeld_coefficient_mJ_per_K2_per_mol_of_atoms": 0.68, "density_g_per_cm3": 6.75, "volume_Å3_per_atom": 17.98, "magnetic_order": "none", "dimensions_of_bonding": 3, "is_polar": false, "nearest_neighbours_Å": {"Ag–Ga": 2.6, "Mg–Ag": 2.79}, "neighbours": {"Mg": "7 Ag (1 at 2.79, 2 at 3.02 and 4 at 3.05 Å), 4 Ga at 2.92 Å and 2 Mg at 3.02 Å", "Ag1": "4 Ga at 2.60 Å, 4 Mg at 3.02 Å and 2 Ag at 3.02 Å", "Ag2": "1 Ga at 2.69 Å, 5 Mg (1 at 2.79 and 4 at 3.05 Å) and 6 Ag (4 at 2.97 and 2 at 3.02 Å) [cuboctahedron]", "Ga": "3 Ag (2 at 2.60 and 1 at 2.69 Å), 3 Ga (1 at 2.81 and 2 at 3.02 Å) and 4 Mg at 2.92 Å"}, "lowest_mixture_of_other_formulas": [{"formula": "MgAg3", "space_group": "Cmcm", "share_of_atoms": 0.429, "formation_energy_eV_per_atom": -0.13, "structure_is_by_analogy": true}, {"formula": "MgAgGa", "space_group": "P-62m", "share_of_atoms": 0.321, "formation_energy_eV_per_atom": -0.156, "structure_is_by_analogy": true}, {"formula": "Mg2Ga5", "space_group": "I4/mmm", "share_of_atoms": 0.25, "formation_energy_eV_per_atom": -0.137, "structure_is_from": "the Materials Project"}], "energy_above_that_mixture_meV_per_atom": 54}, "structure": {"cell": {"a": 3.024, "b": 4.382, "c": 18.998}, "sites": [["Mg", "4i", 0, 0, 0.1375], ["Ag", "2b", 0, 0.5, 0.5], ["Ag", "4i", 0, 0, 0.2845], ["Ga", "4i", 0, 0, 0.426]], "relaxed_in": "r²SCAN", "before_relaxation": {"source": "a calculated one from the Alexandria database", "space_group": "Immm", "cell": {"a": 3.071, "b": 4.43, "c": 19.094}, "sites": [["Mg", "4i", 0, 0, 0.1369], ["Ag", "2b", 0, 0.5, 0.5], ["Ag", "4i", 0, 0, 0.285], ["Ga", "4i", 0, 0, 0.4259]]}}, "notes_on_the_results": {"notes": ["No lower state came from starting with parallel spins."]}, "run_times": {"relaxation_and_ground_state": ["The learned potential PET-MAD, first guess at the structure, which DFT may not use (7 atoms): 25 s on 4 vCPUs (Intel Xeon).", "r²SCAN single point, 5 runs (7 atoms): from 9 s (80 k-points, spin-polarised) to 20 s (336 k-points, spin-polarised, light settings) on 4 vCPUs (AMD EPYC), summing to 73 s.", "r²SCAN relaxation (7 atoms, 288 k-points, 5 steps): 17 s on 4 vCPUs (AMD EPYC).", "r²SCAN single point with band energies (7 atoms, 405 k-points, bands at 340 k-points): 8 s on 16 vCPUs (AMD EPYC).", "Together these used 9.8 vCPU-minutes."]}}